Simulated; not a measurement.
{"formula": "CaAgP", "space_group": "P-62m", "property": "point defect", "of": {"defect": "C on P's site", "site": ["P", "1a", 0, 0, 0]}, "method": {"name": "r²SCAN supercell at one k-point, searched from several starting structures in PBEsol, corrected for its size, and set against HSE06's band edges", "program": "VASP 6.6.1, with our DFT code for the band edges and the permittivity, and pydefect 0.10.1 for the correction", "known_error": "Twenty-four acceptors' levels were 0.26 eV from measured ones on average, and mostly too deep; formation energies were 0.5 eV off for Schottky and Frenkel pairs, nearly all in halides, and a like calculation of neutral oxygen vacancies was 0.8 eV off; those tests had no host whose gap r²SCAN closes."}, "caution": "Some of these results are doubtful; see the notes after them.", "structure": {"cell": {"a": 7.031, "c": 4.184}, "sites": [["Ca", "3f", 0.4119, 0, 0], ["Ag", "3g", 0.7482, 0, 0.5], ["P", "1a", 0, 0, 0], ["P", "2d", "1/3", "2/3", 0.5]], "relaxed_in": "r²SCAN", "starting_structure": "a measured one from the Crystallography Open Database"}, "values": {"host_band_gap_eV": 0.15, "stable_charges": [0, -1], "transition_levels": [{"charges": "0/-1", "above_valence_band_eV": 0.02, "below_conduction_band_eV": 0.13, "kind": "shallow acceptor"}], "formation_energy_with_fermi_level_at_valence_band_top_eV": {"0": 3.42, "-1": 3.44}, "formation_energy_with_fermi_level_in_mid_gap_eV": 3.36, "growth_for_these_energies": {"favours_the_defect": "most", "chemical_potentials_from_elements_at_0_K_eV": {"C": 0.0, "P": -1.13}, "in_equilibrium_with": ["elemental Ag", "elemental C", "solid Ca₄P₃ (structure by analogy)"]}}, "ground_state": {"method": "r²SCAN", "program": "our DFT code", "energy_above_hull_meV_per_atom": 0, "magnetic_order": "none"}, "notes_on_the_results": {"notes": ["Charges from +1 to −1 were calculated, in a supercell of 54 atoms whose images lie 10.9 Å apart. There, at one mean-value k-point, away from Γ, VASP relaxed nine defect structures with PBEsol, and then, with r²SCAN, the best at each charge that the defect held. A relaxation stops, often at its first step in the second functional, once it is predicted to gain under 4 meV more in the first or 8 meV in the second, and that gain is counted. One that runs out of steps may have up to 50 meV left. The size correction (after Kumagai and Oba) uses a static permittivity of 18 to 25 by axis, from our DFT code's perturbation theory with r²SCAN. That functional gives this crystal next to no gap, so the permittivity is a rough one, from a coarse k-mesh that avoids the points of high symmetry. Of two sites it is on the one that is lowest at a charge of −1, by 0.10 eV in PBEsol. Its other charges were started only there, and on another site its levels may differ.", "Aligned by the mean electrostatic potential, HSE06's valence-band top lies 0.20 eV below r²SCAN's, and its conduction-band bottom 0.06 eV below r²SCAN's, whose gap is 0.01 eV with the supercell's settings. Since its bands meet or nearly do, r²SCAN's edges needn't be the same states as HSE06's, so whatever rests on them is rough. Unless it is said below, a deep level stays put while those edges move, so its depth changes by that edge's shift.", "The level (0/−1) is shallow: no deeper state of its hole was found by a search that began in PBEsol, and a hydrogen-like model with a calculated band mass of 0.64 free-electron masses binds it by roughly 0.022 eV.", "At a charge of −1, it has 6 Ag at 2.58 to 2.68 Å and 3 Ca at 2.67 to 2.77 Å, where P had 6 Ag at 2.74 Å and 3 Ca at 2.90 Å.", "With so narrow a gap in r²SCAN the bands are far from parabolic, so the band mass is rough, and so is a shallow level's depth. Only the nearest neighbours are listed, so longer bonds may be left out.", "The remaining notes are on the crystal's structure and ground state.", "The ground state's bands, in r²SCAN, touch or overlap only slightly, and that functional can close a real gap."]}, "run_times": {"this_property": ["Our DFT code, r²SCAN single point (9 atoms, 96 k-points): 9 s on 4 vCPUs (AMD EPYC).", "Our DFT code, HSE06 single point with band energies, 3 runs (9 atoms, 112 k-points): from 54 s (bands at 1 k-point) to 71 s (bands at 3 k-points) on 16 vCPUs (AMD EPYC), summing to 3.1 min.", "Our DFT code, r²SCAN single point with band energies (9 atoms, 112 k-points, bands at 4 k-points): 10 s on 4 vCPUs (AMD EPYC).", "Our DFT code, r²SCAN DFPT permittivity and Born charges with their ground state (9 atoms, 54 k-points): 4.7 min on 4 vCPUs (AMD EPYC).", "Our DFT code, r²SCAN DFPT Γ-point phonons with their ground state (9 atoms, 54 k-points): 16 min on 4 vCPUs (AMD EPYC).", "pydefect, finite-size charge corrections, 8 runs: 2 to 3 s each on 4 vCPUs, summing to 18 s.", "Its runs, timed or not, include those on the perfect crystal, and any on an element, but not those behind its hull of competing phases."]}}